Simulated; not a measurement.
{"formula": "Bi3InS6", "space_group": "R3m", "property": "electric field gradients and quadrupole couplings", "method": {"name": "r²SCAN+rVV10", "program": "dft", "known_error": "In our tests on 74 crystals, 83 quadrupole couplings of various elements lay typically 10% from the measured ones, and within 25% four times in five, though small ones can be far off."}, "notes": ["The gradients are for atoms at rest. Vzz is the tensor's principal value of largest size. A coupling is the size of eQVzz/h, for the isotope's tabulated quadrupole moment Q (Stone, IAEA, INDC(NDS)-0833, 2021, and for Bi arXiv:2503.19488). A site's number counts its element's sites in the structure's order. The gradients are calculated with harder PAW data than usual, which can change the gradients at elements other than Bi by about a tenth.", "Spin–orbit coupling is left out, which can move the gradients at and beside Bi and In. In our tests it moved some heavy elements' by next to nothing, and Bi's in Bi₂Se₃ by over half.", "The remaining notes are on the crystal's structure and ground state.", "The ground state's two gaps alone don't show whether spin–orbit coupling has inverted the bands.", "Without spin–orbit coupling, the gap in r²SCAN+rVV10 of a compound of Pb, Bi or Po can be far wider than the real one, as it is in PbTe and Bi₂Te₃.", "With spin–orbit coupling a gap in r²SCAN+rVV10 is usually too narrow, unless the bands are inverted, so it needn't be nearer the real one than the gap without."], "caution": "The crystal's structure or ground state is in some doubt; see the notes after the results.", "values": {"sites": {"Bi1": {"Vzz_1e21_V_per_m2": 1.74, "asymmetry": 0.0, "Vzz_axis": "along c", "isotope": "209Bi", "quadrupole_coupling_size_MHz": 17.7, "highest_NQR_line_MHz": 2.95}, "Bi2": {"Vzz_1e21_V_per_m2": 2.65, "asymmetry": 0.0, "Vzz_axis": "along c", "isotope": "209Bi", "quadrupole_coupling_size_MHz": 27.0, "highest_NQR_line_MHz": 4.51}, "Bi3": {"Vzz_1e21_V_per_m2": 2.52, "asymmetry": 0.0, "Vzz_axis": "along c", "isotope": "209Bi", "quadrupole_coupling_size_MHz": 25.7, "highest_NQR_line_MHz": 4.29}, "In": {"Vzz_1e21_V_per_m2": 9.95, "asymmetry": 0.0, "isotope": "115In", "quadrupole_coupling_size_MHz": 186, "highest_NQR_line_MHz": 31.0}, "S1": {"Vzz_1e21_V_per_m2": -2.29, "asymmetry": 0.0, "isotope": "33S", "quadrupole_coupling_size_MHz": 3.84, "highest_NQR_line_MHz": 1.92}, "S2": {"Vzz_1e21_V_per_m2": 0.2, "asymmetry": 0.0, "isotope": "33S", "quadrupole_coupling_size_MHz": 0.341, "highest_NQR_line_MHz": 0.171}, "S3": {"Vzz_1e21_V_per_m2": -2.15, "asymmetry": 0.0, "isotope": "33S", "quadrupole_coupling_size_MHz": 3.61, "highest_NQR_line_MHz": 1.81}, "S4": {"Vzz_1e21_V_per_m2": -2.7, "asymmetry": 0.0, "isotope": "33S", "quadrupole_coupling_size_MHz": 4.53, "highest_NQR_line_MHz": 2.26}, "S5": {"Vzz_1e21_V_per_m2": 4.01, "asymmetry": 0.0, "isotope": "33S", "quadrupole_coupling_size_MHz": 6.72, "highest_NQR_line_MHz": 3.36}, "S6": {"Vzz_1e21_V_per_m2": -7.21, "asymmetry": 0.0, "isotope": "33S", "quadrupole_coupling_size_MHz": 12.1, "highest_NQR_line_MHz": 6.05}}}, "structure": {"cell": {"a": 3.96, "c": 55.662}, "sites": [["Bi", "3a", 0, 0, 0], ["Bi", "3a", 0, 0, 0.103], ["Bi", "3a", 0, 0, 0.5041], ["In", "3a", 0, 0, 0.6022], ["S", "3a", 0, 0, 0.197], ["S", "3a", 0, 0, 0.2993], ["S", "3a", 0, 0, 0.41], ["S", "3a", 0, 0, 0.6927], ["S", "3a", 0, 0, 0.8034], ["S", "3a", 0, 0, 0.915]], "relaxed_in": "r²SCAN+rVV10", "starting_structure": "a calculated one, made by putting other elements into a structure from the Materials Project or the Crystallography Open Database and relaxing it with the learned potential PET-OMat"}, "ground_state": {"method": "r²SCAN+rVV10", "program": "dft", "energy_above_hull_meV_per_atom": 42, "magnetic_order": "none"}, "notes_on_the_results": {"notes": ["By Löwdin's projections, Bi1's p orbital along the axis of Vzz holds 0.72 electrons, and the two across it 0.74 each on average; Bi2's p orbital along the axis of Vzz holds 0.73 electrons, and the two across it 0.74 each on average; Bi3's p orbital along the axis of Vzz holds 0.73 electrons, and the two across it 0.74 each on average. These counts move charge from anions to cations, so they compare only between sites with like neighbours, and to about 0.03 electron. So small an imbalance says little about the gradient.", "The remaining notes are on the crystal's structure and ground state.", "The crystal's relaxation moved far from the starting structure."]}, "run_times": {"this_property": ["r²SCAN+rVV10 single point with electric field gradients (10 atoms, 196 k-points, 800 eV cutoff): 39 s on 4 vCPUs (AMD EPYC).", "r²SCAN+rVV10 single point (10 atoms, 196 k-points): 17 s on 4 vCPUs (AMD EPYC).", "Together these used 3.7 vCPU-minutes."]}}